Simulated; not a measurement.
{"property": "adsorption energy", "adsorbate": "Al(NMe2)3", "adsorbate_name": "tris(dimethylamido)aluminium", "adsorbate_formula": "C6H18AlN3", "surface": "bare anatase TiO₂(101)", "series": ["Adsorption of compounds of Al on bare anatase TiO₂(101), changing the ligands", "Adsorption of Al(NMe2)3 on bare oxides, changing the oxide"], "definition": "The energy of the slab with one adsorbate, less those of the relaxed clean slab and the free adsorbate, so that a negative one means binding. It has no zero-point, thermal or spin–orbit term.", "method": "Plane-wave PAW DFT, with a dipole correction and Gaussian smearing of 0.01 eV, extrapolated to none. r²SCAN+rVV10 relaxed the slabs at a cutoff of 570 eV with the Γ point. rev-vdW-DF2, RPBE-D3 and HSE06-D3 are self-consistent single points on those structures, at 510 eV. D3 is the dftd3 library's, with zero damping for RPBE and Becke–Johnson damping for HSE06. The free adsorbate is in a box, at Γ, relaxed from a conformer that the learned potential OrbMol chose. The DFT code's cutoffs are the middle of a smooth edge, and its single points have its search for lower electronic states. The slab's runs have no spin, and that with the adsorbate was tested for a magnetic state. This state may have a partly filled band, so it and the clean slab also had single points with a Γ-centred 3×3 mesh. Those move its energy in r²SCAN+rVV10 only by 0.01 eV (0% of the first value), and the first mesh's values are kept.", "slab": "The slab was cut from the bulk crystal, with 4 corrugated layers, of which the lowest is held. Its back is bare and relaxed. Its cell has 96 O and 48 Ti, and one adsorbate on one side, which is 0.86 per nm².", "search": "The learned potential PET-MAD with D3 and another learned potential proposed poses from 240 starts and 48 further moves. DFT took a few steps in 12 trials, and went on to relax 2. The search was for the whole molecule, and didn't look for its reactions, whose products may lie much lower. Starts were put in contact, so a barrier may lie between the gas and a structure here.", "known_errors": "Against 25 measured energies of small molecules on bare MgO, TiO₂ and ZnO, r²SCAN+rVV10 passed our check. It missed them by 0.12 eV on average (20% of their mean), always binding too strongly, and changes between like cases by 0.08 eV (23%). The other methods' errors in the energies were 9% in rev-vdW-DF2, 17% in RPBE-D3, 24% in HSE06-D3 and 19% in ωB97M-V. None of those adsorbates had Al, so this case counts as unchecked. In 76 adsorptions of molecules on silicon and, less often, its oxide and nitride, mostly weak ones, the mean differences from our values corrected to CCSD(T) were 8% (0.05 eV) for r²SCAN+rVV10, 10% for rev-vdW-DF2, 12% for ωB97M-V, 15% for RPBE-D3 and 17% for HSE06-D3. In 70 random cases, two searches that were at least as thorough as this one differed by over 0.05 eV in five (by up to 1.2 eV, or about 50%), and in a sixth only one of them found a minimum with the molecule whole. So a lower structure is missed in a few per cent or more. In 25 cases, 1.3 to 2 times the area moved the energy by 0.02 eV on average (1%), and 0.19 at most. In 27 cases on nine crystalline faces, a slab half as thick again moved it by 0.01 eV on average (1%) and 0.08 at most, but on rutile TiO₂(110) the thickness moved it by up to 0.3 eV (12%).", "notes": ["The energies count from a single molecule, but its vapour can be largely dimers or larger clusters, from which it would bind less strongly."], "doubts": ["Some of these results are doubtful; see the notes after them."], "adsorption_energy_eV": {"r²SCAN+rVV10": -3.17, "rev-vdW-DF2": -2.68, "RPBE-D3": -2.62, "HSE06-D3": -3.34}, "agreement": "The 4 functionals agree on the sign. They span 0.72 eV, or 23% of r²SCAN+rVV10's value.", "lower_product_from_another_start": {"about": "So in r²SCAN+rVV10 the whole adsorbate is at best metastable. The barrier to this wasn't calculated and may be high, and other products may lie lower.", "binding": "It is split into C4H12AlN2 (bonded to the surface's O and Ti) and C2H6N (bonded to the surface's Ti). Within the adsorbate 1 Al–N bond opened.", "energy_from_the_same_zero_eV": {"r²SCAN+rVV10": -3.51, "rev-vdW-DF2": -3.01, "RPBE-D3": -3.03, "HSE06-D3": -3.65}}, "log10_of_the_desorption_rate_per_s": {"about": "Only an estimate, which takes the binding energy for the barrier. Its prefactor of 1e16 per second is assumed, and could be off by two or three powers of ten. Each 0.1 eV of error in the energy is about another, and r²SCAN+rVV10 mostly binds too strongly, so the true rate is probably higher, and may lie outside the range. A reaction may come first.", "150 °C": {"r²SCAN+rVV10": -22, "range_over_the_functionals": [-24, -15]}, "300 °C": {"r²SCAN+rVV10": -12, "range_over_the_functionals": [-13, -7]}}, "in_r²SCAN+rVV10": {"geometry": {"about": "A bond here is a distance within 0.4 Å of the sum of two covalent radii, or 0.3 Å with H.", "binding": "2 of its N are each bonded to 1 Ti of the surface; its Al is bonded to 2 O of the surface.", "bonds_to_the_surface": {"adsorbate N (which had bonds to 2 C and 1 Al) to surface Ti (which had bonds to 5 O)": {"ang": [2.12, 2.12], "bond_index_ICOBI": [0.57, 0.57]}, "adsorbate Al (which had bonds to 3 N) to surface O (which had bonds to 2 Ti)": {"ang": [1.93, 1.93], "bond_index_ICOBI": [0.41, 0.41]}}, "height_of_its_lowest_Al_over_the_outermost_O_ang": 1.14, "its_most_changed_bonds_free_and_adsorbed_ang": {"Al–N": [[1.777, 2.05], [1.777, 2.047], [1.777, 1.818]], "C–N": [[1.447, 1.475], [1.447, 1.475], [1.447, 1.469], [1.447, 1.469]]}, "largest_move_in_the_slab_but_for_H_ang": {"O": 0.58}, "shortest_distance_to_its_periodic_images_ang": 4.01}, "parts_of_the_energy_eV": {"straining_the_slab": 2.01, "straining_the_adsorbate": 3.11, "between_its_periodic_images_without_the_slab": -0.02, "joining_the_two_in_those_shapes": -8.27}, "rVV10's_term_within_the_whole_eV": -0.87, "bader_charges_e": {"net_on_the_adsorbate's_atoms": 0.6, "at_its_closest_bonds_before_and_after": {"adsorbate N (which had bonds to 2 C and 1 Al)": [-1.51, -1.32], "surface Ti (which had bonds to 5 O)": [2.29, 2.3], "adsorbate Al (which had bonds to 3 N)": [2.46, 2.55], "surface O (which had bonds to 2 Ti)": [-1.04, -1.26]}}, "dipole_of_the_free_adsorbate_debye": 0.0, "shift_of_the_vacuum_level_on_adsorption_eV": -0.63, "structure": {"about": "In Å, from the slab's nearest atom, with z along the outward normal.", "cell_ang": [[11.325, 0.0, 0.0], [0.0, 10.247, 0.0], [0.0, 0.0, 37.0]], "adsorbate": ["Al 1.35 -0.72 1.18", "C 4.03 -1.15 2.20", "N 3.00 -1.90 1.46", "C 3.02 -3.28 1.98", "H 5.01 -1.61 2.06", "H 4.07 -0.11 1.87", "H 3.80 -1.15 3.27", "H 2.37 -3.93 1.40", "H 2.69 -3.30 3.02", "H 4.03 -3.69 1.94", "C 1.40 0.05 3.95", "N 1.34 0.44 2.57", "C 1.35 1.87 2.41", "H 0.54 0.43 4.54", "H 2.31 0.41 4.46", "H 1.39 -1.04 4.05", "H 2.30 2.34 2.72", "H 1.19 2.12 1.35", "H 0.54 2.36 2.97", "C -1.33 -1.15 2.21", "N -0.30 -1.90 1.46", "C -0.31 -3.28 1.98", "H -1.40 -0.13 1.86", "H -1.08 -1.13 3.28", "H -2.30 -1.64 2.10", "H 0.34 -3.93 1.41", "H -1.32 -3.70 1.94", "H 0.02 -3.29 3.03"], "nearest_atoms_of_the_slab": ["O 0.00 0.00 0.00", "O 2.69 0.00 0.00", "Ti 3.27 -1.83 -0.64", "Ti -0.58 -1.83 -0.64", "O 1.35 -5.20 -0.01", "O 1.35 -2.24 -0.66", "Ti 1.35 3.42 -0.85", "O 5.15 -2.28 -0.51", "O -2.46 -2.28 -0.51", "O 5.13 -5.27 0.06", "O -2.44 -5.27 0.06", "O -0.52 2.91 -0.59", "O 3.21 2.91 -0.58", "O 3.25 -3.65 -1.36", "O -0.56 -3.65 -1.36", "O 1.35 1.60 -1.61", "Ti 1.35 -4.05 -1.45", "O 7.01 -0.16 0.11", "Ti -0.48 1.06 -1.41", "Ti 7.01 -1.75 -0.77", "Ti 5.14 -4.11 -1.37", "Ti -2.45 -4.11 -1.37", "Ti 3.18 1.06 -1.41", "O -2.41 1.40 -1.23", "O 5.10 1.40 -1.23", "O 3.41 -0.75 -2.21", "O -0.72 -0.75 -2.21"]}}, "orbital_levels_from_the_vacuum_eV": {"about": "A thin slab's edges differ from a thick crystal's, and may be those of either face. An empty level within 1.2 eV of the vacuum is left out.", "r²SCAN+rVV10": {"clean_slab_over_the_whole_zone": {"highest_filled": -7.73, "lowest_empty": -4.96}, "free_adsorbate": {"highest_filled": -4.85}, "clean_slab_on_the_mesh": {"highest_filled": -7.85, "lowest_empty": -4.96}, "with_the_adsorbate_on_the_mesh": {"highest_filled": -4.45, "lowest_empty": -4.32, "shares_of_those_on_the_adsorbate": [0.94, 0.02]}}, "HSE06": {"clean_slab_over_the_whole_zone": {"highest_filled": -8.46, "lowest_empty": -4.55}, "free_adsorbate": {"highest_filled": -5.53}, "clean_slab_on_the_mesh": {"highest_filled": -8.58, "lowest_empty": -4.55}, "with_the_adsorbate_on_the_mesh": {"highest_filled": -4.96, "lowest_empty": -4.14, "shares_of_those_on_the_adsorbate": [0.97, 0.0]}}}, "notes_on_the_results": {"doubts": ["With the adsorbate the slab has little or no gap in r²SCAN+rVV10, so the energy may depend more than usual on the cell, the mesh and the functional."]}, "runs_below": "They are those on the slab with its adsorbate, and any that ran out of memory. The references' had like inputs, and are left out with their warnings. The first steps were stopped after six on purpose, which the DFT code can call a failure.", "run_times": ["run in the DFT code that needed more memory, 4 runs: 45 to 619 s each on 8 vCPUs (AMD EPYC, Intel Xeon).", "relaxations with a learned potential, and not DFT (172 atoms): 53 s on one shared H100.", "search for poses with the learned potential PET-MAD-S 1.6.0 and D3 (172 atoms): 3,101 s on 16 vCPUs (AMD EPYC).", "r²SCAN+rVV10 first steps from several poses in the DFT code, 4 runs (172 atoms): 433 to 2,312 s each on 8 vCPUs (AMD EPYC, Intel Xeon).", "r²SCAN+rVV10 relaxation, 2 runs (172 atoms): 277 to 482 s each on 8 vCPUs (AMD EPYC, Intel Xeon).", "r²SCAN+rVV10 single point, 3 runs (172 atoms): 371 to 732 s each on 16 vCPUs (AMD EPYC, Intel Xeon).", "rev-vdW-DF2 and RPBE single points, 2 runs (172 atoms): 142 to 153 s each on 8 vCPUs (Intel Xeon).", "HSE06 single point, 2 runs (172 atoms): 744 to 797 s each on 8 vCPUs (AMD EPYC).", "ωB97M-V single point (172 atoms): 1,912 s on 16 vCPUs (Intel Xeon)."]}